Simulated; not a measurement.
{"formula": "SbAsO3", "space_group": "P2_1/c", "property": "doping limits", "method": {"name": "r²SCAN+rVV10 supercells of the charged native defects, at one k-point, corrected for their size, and set against HSE06's band edges", "program": "VASP 6.6.1, with our DFT code for the band edges and the permittivity, and pydefect 0.10.1 for the correction", "known_error": "Where two crystals' limits differed by 0.75 eV or more, the one with the lower value had reached the higher measured carrier density in 26 of 26 p-type pairs, mostly against three oxides, and 36 of 47 n-type ones, and in wide gaps the limits can be too hopeful by 0.7 eV or more."}, "notes": ["The limits are from vacancies of Sb, As and O; the vacancy of a whole AsO₃ ion; interstitial Sb, As and O; the antisites O on Sb, O on As, Sb on O, Sb on As, As on O and As on Sb. Net charges are in brackets, with any spin. With its electrons paired, each is taken at its usual charges, or, if it has none, at growing charges of both signs, up to one that is too great for it, and beyond 4 only as far as its ions' full charges lead. Unpaired electrons are tried where one of those states has a level for them. A listed state needn't be the defect's stable one anywhere in the gap, and at a high charge may include carriers that the host traps beside it. No molecular ion was calculated as an interstitial. The supercell has 80 atoms, and its images lie 10.2 Å apart. There, at one mean-value k-point, away from Γ, VASP relaxed 133 defect structures with PBEsol, and then, with r²SCAN+rVV10, each defect's best at each charge that it held. A relaxation stops, often at its first step in the second functional, once it is predicted to gain under 4 meV more in the first or 8 meV in the second, and that gain is counted. One that runs out of steps may have up to 50 meV left. The size correction (after Kumagai and Oba) uses a static permittivity of 7.3 to 11.3 by axis.", "A limit is the Fermi level at which the first of these native defects costs nothing, and says nothing of whether a dopant dissolves or is shallow.", "The remaining notes are on the crystal's structure and ground state.", "The gap in r²SCAN+rVV10 is typically 20 to 30% too narrow, by our tests."], "structure": {"cell": {"a": 4.553, "b": 13, "c": 6.735, "beta": 127.26}, "sites": [["Sb", "4e", 0.1846, 0.1444, 0.1772], ["As", "4e", 0.2801, 0.094, 0.7442], ["O", "4e", 0.0162, 0.5935, 0.6658], ["O", "4e", 0.1369, 0.2102, 0.5687], ["O", "4e", 0.3452, 0.6396, 0.4526]], "relaxed_in": "r²SCAN+rVV10", "starting_structure": "a measured one from the Crystallography Open Database"}, "values": {"host_band_gap_eV": 4.5, "p_type_limit_above_valence_band_eV": 0.93, "n_type_limit_below_conduction_band_eV": null, "growth_for_these_limits": "the best for each doping"}, "ground_state": {"method": "r²SCAN+rVV10", "program": "our DFT code", "energy_above_hull_meV_per_atom": 0, "magnetic_order": "none"}, "notes_on_the_results": {"notes": ["Aligned by the mean electrostatic potential, HSE06's valence-band top lies 0.44 eV below r²SCAN+rVV10's, and its conduction-band bottom 0.31 eV above r²SCAN+rVV10's, whose gap is 3.76 eV with the supercell's settings. These values leave out spin–orbit coupling, which narrows the ground state's gap by 0.03 eV. The chemical potentials are bounded by the crystal's competing phases, calculated in our DFT code with r²SCAN+rVV10 at 0 K, and by O₂ at 1000 K and 1 bar, with free energies from CODATA and the NIST-JANAF tables. Any lower form of its own formula is ignored.", "p-type limit: 0.93 eV, counted from the valence-band top into the gap. With the Fermi level there, the O vacancy (2+) costs nothing. This is in the growth that favours p-type doping most, with chemical potentials, counted from the elements at 0 K, of −0.68 eV for Sb, −0.22 eV for As and −2.02 eV for O, in equilibrium with solid As₂O₃ from the Materials Project and solid SbO₂ from the Materials Project.", "In that growth, with the Fermi level at the valence-band top, the formation energies, in the order in which the donors would pin it, are −1.87 eV for the O vacancy (2+), −2.25 eV for the AsO₃ vacancy (3+), −2.12 eV for interstitial As (3+), −2.98 eV for As on O (5+), −2.97 eV for Sb on O (5+), −2.09 eV for As on O (4+, spin 1/2), −1.03 eV for As on Sb (2+), −1.50 eV for interstitial Sb (3+), −1.72 eV for Sb on O (4+, spin 1/2), −1.74 eV for interstitial Sb (5+), −1.37 eV for interstitial Sb (4+, spin 1/2), −0.57 eV for As on O (3+), −0.29 eV for the AsO₃ vacancy (2+, spin 1/2), −0.10 eV for the O vacancy (+, spin 1/2), −0.23 eV for Sb on O (3+), 0.03 eV for interstitial As (2+, spin 1/2), 0.30 eV for As on O (2+, spin 1/2), 0.61 eV for interstitial Sb (2+, spin 1/2), 0.75 eV for Sb on As (2+), 0.44 eV for Sb on As (+, spin 1/2), 1.18 eV for Sb on O (2+, spin 1/2), 1.00 eV for As on Sb (+, spin 1/2), 1.41 eV for As on O (+), 6.21 eV for O on As (3+), 2.21 eV for Sb on O (+), 7.85 eV for O on Sb (3+), 5.90 eV for O on As (2+, spin 1/2), 7.38 eV for O on Sb (2+, spin 1/2), 6.56 eV for O on Sb (+) and 6.86 eV for O on As (+, spin 1). Where a defect costs more at a greater charge, by these energies it never takes that charge with the Fermi level in the gap. Around the O vacancy (2+), its nearest As (at first 1.78 Å away) moves about 0.55 Å outwards, and its nearest Sb (at first 1.99 Å away) moves about 0.7 Å outwards.", "n-type limit: not settled, since the atoms didn't settle around one form of interstitial O (2−) and O on Sb (5−), which might pin first. The structures that did settle put it at 0.91 eV or more, counted from the conduction-band bottom into the gap. With the Fermi level at that value, the As vacancy (3−) costs nothing. This is with chemical potentials, counted from the elements at 0 K, of −0.23 eV for Sb, 0.00 eV for As and −2.24 eV for O, in equilibrium with elemental As and solid SbO₂ from the Materials Project.", "In that growth, with the Fermi level at the conduction-band bottom, the formation energies, in the order in which the acceptors would pin it, are −2.73 eV for the As vacancy (3−), −2.68 eV for the Sb vacancy (3−), −0.86 eV for interstitial O (2−), −0.29 eV for the As vacancy (2−, spin 1/2), 0.03 eV for the Sb vacancy (2−, spin 1/2), 0.28 eV for As on O (3−), 0.62 eV for O on As (3−), 0.64 eV for Sb on O (3−), 0.85 eV for O on Sb (3−), 0.64 eV for As on O (2−, spin 1/2), 0.36 eV for As on O (−), 0.45 eV for interstitial O (−, spin 1/2), 1.21 eV for Sb on O (2−, spin 1/2), 2.30 eV for O on As (2−, spin 1/2), 3.00 eV for O on Sb (2−, spin 1/2), 1.83 eV for Sb on O (−), 4.94 eV for O on As (−) and 5.42 eV for O on Sb (−). Where a defect costs more at a greater charge, by these energies it never takes that charge with the Fermi level in the gap. For O on As (5−) there is only a rough estimate from PBEsol, by which it would pin the Fermi level later. Around the As vacancy (3−), its 3 nearest O (at first 1.79 Å away) move by up to 0.4 Å outwards.", "HSE06 often falls short in a gap this wide. DD-RSH-CAM, a hybrid whose exact exchange follows the crystal's screening in r²SCAN, puts the band edges 5.4 eV apart, by our DFT code and without spin–orbit coupling. In oxides that is often 0.5 eV or more too wide. With its edges in place of HSE06's, the same defects would give a p-type limit of 1.47 eV. In our tests on four oxides and nitrides, published n-type limits lay within about 0.2 eV of DD-RSH-CAM's, and three p-type ones between the two hybrids'.", "Interstitial As (5+) and interstitial As (4+) are left out, since each doesn't hold that charge here, and takes electrons from the valence band or from distant atoms. Whether a defect holds a charge was tested only in PBEsol or r²SCAN, so a state that is left out might be held with the Fermi level between r²SCAN's band edge and HSE06's. A hole or an electron in a wide orbital that is made of a band's own states is taken to move with that band's edge from r²SCAN to HSE06. The formation energies above include that change, which is 0.87 eV for O on Sb (3+), 0.44 eV for O on Sb (2+, spin 1/2), 0.87 eV for Sb on As (2+), 0.44 eV for Sb on As (+, spin 1/2) and 0.31 eV for As on O (2−, spin 1/2)."]}, "run_times": {"this_property": ["Our DFT code, r²SCAN single point (20 atoms, 30 k-points): 13 s on 4 vCPUs (AMD EPYC).", "Our DFT code, r²SCAN single point (20 atoms, 112 k-points): 9 s on 16 vCPUs (AMD EPYC).", "Our DFT code, r²SCAN single point with band energies, 2 runs (20 atoms, 30 k-points): 9 s (bands at 48 k-points) and 10 s (bands at 83 k-points) on 16 vCPUs (AMD EPYC).", "Our DFT code, r²SCAN single point with band energies, 2 runs (20 atoms): 17 s (30 k-points, bands at 20 k-points) and 18 s (72 k-points, bands at 4 k-points) on 4 vCPUs (AMD EPYC).", "Our DFT code, HSE06 single point with band energies (20 atoms, 16 k-points, bands at 3 k-points): 73 s on 16 vCPUs (AMD EPYC).", "Our DFT code, r²SCAN DFPT Γ-point phonons, permittivity and Born charges with their ground state (20 atoms, 30 k-points, further k-points of its own for the field's response): 62 s on 16 vCPUs (AMD EPYC).", "pydefect, finite-size charge corrections, 182 runs: 2 to 3 s each on 4 vCPUs, summing to 6.9 min.", "Our DFT code, r²SCAN DFPT permittivity and Born charges with their ground state (20 atoms, 30 k-points, further k-points of its own for the field's response): 19 s on 16 vCPUs (AMD EPYC).", "Our DFT code, RPA@r²SCAN dielectric matrix at one q-point with its ground state (20 atoms, 4 k-points, 1,324 empty bands, 150 eV screening cutoff): 49 s on 16 vCPUs (AMD EPYC).", "Our DFT code, DD-RSH-CAM single point (20 atoms, 16 k-points): 73 s on 16 vCPUs (AMD EPYC).", "Our DFT code, DD-RSH-CAM's screened stand-in single point with band energies (20 atoms, 16 k-points, bands at 3 k-points): 1.9 min on 16 vCPUs (AMD EPYC).", "Its runs, timed or not, include those on the perfect crystal, and any on an element, but not those behind its hull of competing phases."]}}